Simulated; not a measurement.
{"formula": "RbV2TeO8", "space_group": "P-3", "property": "relaxed structure and formation energy", "method": {"name": "r²SCAN", "program": "dft", "known_error": "On oxides and halides in our tests, it missed measured formation enthalpies by 0.07 eV per atom and volumes by 1% on average. Its competing phases and elements may have used any of our builds. Put on one zero, their energies agreed within 0.13 meV per atom in nine of ten, but about one magnetic run in fifty ended in another state."}, "notes": ["A learned potential took the relaxation's first steps, and DFT finished it. No distortion of lower symmetry was looked for, except any that an order of spins or orbitals brings, so the crystal may be unstable against one.", "The values with spin–orbit coupling rest on a further run, with no atom moved. All the others leave it out.", "The hull is built from a list of measured and predicted phases of these elements, in the same method. Most of those were relaxed by a learned potential and then loosely by DFT, which in a few left the potential's cell as it was.", "In our tests the cohesive energies of 22 transition metals missed by 0.4 eV per atom on average, and a compound carries its elements' errors in proportion.", "The states at the Fermi level are averaged over about 0.1 eV.", "A label such as O1 counts that element's sites, in the structure's order.", "The formation energy is relative to bcc Rb, bcc V, trigonal Te and O₂ molecules.", "Our list of phases has no other structure of this formula, so none was compared."], "structure": {"cell": {"a": 5.314, "c": 8.002}, "sites": [["Rb", "1a", 0, 0, 0], ["V", "2d", "1/3", "2/3", 0.2851], ["Te", "1b", 0, 0, 0.5], ["O", "2d", "1/3", "2/3", 0.0839], ["O", "6g", 0.053, 0.3249, 0.3538]], "relaxed_in": "r²SCAN", "before_relaxation": {"source": "a calculated one from the Alexandria database", "space_group": "P-3", "cell": {"a": 5.441, "c": 8.292}, "sites": [["Rb", "1a", 0, 0, 0], ["V", "2d", "1/3", "2/3", 0.2895], ["Te", "1b", 0, 0, 0.5], ["O", "2d", "1/3", "2/3", 0.0908], ["O", "6g", 0.0594, 0.3247, 0.3552]]}}, "values": {"formation_energy_eV_per_atom": -2.035, "energy_above_hull_meV_per_atom": 66, "cohesive_energy_eV_per_atom": 4.96, "band_gap_eV": 0.0, "states_at_fermi_level_per_eV_per_atom": 0.34, "unenhanced_sommerfeld_coefficient_mJ_per_K2_per_mol_of_atoms": 0.81, "density_g_per_cm3": 3.76, "volume_Å3_per_atom": 16.31, "magnetic_order": "none", "formation_energy_with_spin_orbit_eV_per_atom": -2.029, "band_gap_with_spin_orbit_eV": 0.0, "states_at_fermi_level_with_spin_orbit_per_eV_per_atom": 0.34, "dimensions_of_bonding": 3, "is_polar": false, "nearest_neighbours_Å": {"V–O": 1.61, "Te–O": 1.99, "Rb–O": 3.14}, "neighbours": {"Rb": "12 O (6 at 3.14 and 6 at 3.25 Å)", "V": "4 O (1 at 1.61 and 3 at 1.76 Å) [VO₄ tetrahedron]", "Te": "6 O at 1.99 Å [TeO₆ octahedron]", "O1": "1 V at 1.61 Å and 3 Rb at 3.14 Å", "O2": "1 V at 1.76 Å, 1 Te at 1.99 Å (V–O–Te 139°) and 1 Rb at 3.25 Å"}, "shortest_distances_of_other_pairs_Å": {"Rb–V": 3.82}, "lowest_mixture_of_other_formulas": [{"formula": "RbV3O8", "space_group": "P2_1/m", "share_of_atoms": 0.5, "formation_energy_eV_per_atom": -2.53, "structure_is_from": "the Materials Project"}, {"formula": "RbVTeO6", "space_group": "Ima2", "share_of_atoms": 0.375, "formation_energy_eV_per_atom": -1.879, "structure_is_by_analogy": true}, {"formula": "TeO2", "space_group": "P4_32_12", "share_of_atoms": 0.125, "formation_energy_eV_per_atom": -1.056, "structure_is_from": "the Materials Project"}], "energy_above_that_mixture_meV_per_atom": 66}, "notes_on_the_results": {"notes": ["Through its 4 O, V shares corners with 3 Te. Through its 6 O, Te shares corners with 6 V. That count leaves out Rb.", "No lower state came from starting with parallel or opposed spins.", "Its Fermi level lies about 0.2 eV above a gap of about 2.5 eV, with 1 electron between them for every 12 atoms, and about 0.6 eV below a gap of about 0.6 eV, with 1 hole between them for every 12 atoms."]}, "run_times": {"relaxation_and_ground_state": ["The learned potential PET-OMat, first guess at the structure, which DFT may not use (12 atoms): 7 s on 4 vCPUs (AMD EPYC).", "r²SCAN single point, 3 runs (12 atoms): from 12 s (48 k-points, spin-polarised) to 16 s (192 k-points, light settings) on 4 vCPUs (Intel Xeon), summing to 43 s.", "r²SCAN single point, 8 runs: from 3 s (12 atoms, 196 k-points, spin-polarised, light settings) to 22 s (24 atoms, 96 k-points, spin-polarised, light settings) on 16 vCPUs, summing to 79 s.", "r²SCAN relaxation (12 atoms, 192 k-points, 7 steps): 19 s on 16 vCPUs (Intel Xeon).", "r²SCAN single point with band energies (12 atoms, 288 k-points, bands at 199 k-points): 7 s on 16 vCPUs (AMD EPYC).", "r²SCAN single point with density of states (12 atoms, 144 k-points, 1,152-point k-mesh for the density of states): 8 s on 16 vCPUs (Intel Xeon).", "r²SCAN+SOC single point with density of states (12 atoms, 144 k-points, 1,152-point k-mesh for the density of states): 14 s on 16 vCPUs (AMD EPYC).", "Together these used 37 vCPU-minutes."]}}